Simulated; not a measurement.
{"title": "A matched pair for the selective deposition of Mo: MoO₂Cl₂, with SiMe₃(NMe₂) as the inhibitor, on H-terminated Si(110) and on HfO₂", "precursor": "MoO₂Cl₂ [dichlorodioxomolybdenum]", "inhibitor": "SiMe₃(NMe₂) [(dimethylamino)trimethylsilane]", "co-reactant": "H₂ [hydrogen]", "series": ["Selective deposition: MoO₂Cl₂ [dichlorodioxomolybdenum], after SiMe₃(NMe₂) [(dimethylamino)trimethylsilane], on two surfaces. The first is each member in turn, and the second is amorphous HfO₂ with 6.7 OH per nm²"], "method": "Plane-wave PAW DFT, on periodic slabs. Learned potentials quenched any glass and proposed the poses and paths, and r²SCAN+rVV10 refined the lowest, so it gives the structures, bond lengths and charges. The other functionals' energies are single points on those structures, with hybrids only where the slab has a gap. A lower pose or path may exist, and only a few sorts of first reaction were searched. On a layer those were up to three sorts at what is left of the surface, and one attack on the inhibitor.", "known_errors": "Such calculations failed our test of whether they predict a measured selectivity. A kinetic rule, which we fixed beforehand, turned their energies into a call of growth on one surface, on the other, or with no selectivity. It was right for 22 of 50 published cases (44%), where always saying “no selectivity” is right for 25. Of the 25 selective cases it got 6 and had 3 backwards, and it called 9 of the other 25 selective. Where all the functionals agreed it was right for 19 of 38. On 24 further cases it got 11, as does that same guess. This tests the slabs, the energies and that rule together, and says nothing of any one energy's accuracy. The simpler comparisons of rates that are given here weren't tested themselves, and neither they nor the methods' agreement should be read as a forecast of whether or where a film grows. Each surface is one small, ideal patch, which is taken to stay as it is. A rate is that of the most reactive site that was found, however scarce, so a face with few such sites can seem as reactive as one with many. Steps, grain boundaries, dirt, later reactions, the precursor's decomposition in the gas and the growth of nuclei are left out, so a ratio of first steps' rates isn't a film's selectivity. This method's transition states missed our check against measurements: r²SCAN+rVV10 put 18 of 19, mostly of small molecules on silicon and metals, lower against the gas than experiments do, and was off by 0.38 eV on average (76% of their mean size, or 3.7 decades in a rate at 250 °C), and rev-vdW-DF2 by 0.30 eV (59%). A second check judged r²SCAN+rVV10's mean errors by pass marks that we fixed beforehand. Its measurements are mostly of small molecules, and its desorptions mostly of weakly bound ones, near 200 K. The 55 free-energy barriers to desorption from metals were 22% off, mostly too high, which passes, but is no better than guessing one value for all (rev-vdW-DF2 was 30% off, mostly too low, and misses). Without Au and Ag r²SCAN+rVV10's error is 32%, which would miss. The 31 on bare oxides and graphite were 18% off, which passes (rev-vdW-DF2 was 29% off, and misses). The 20 prefactors of desorption were 1.5 decades off, mostly too high, which only just passes, but is no better than guessing one value for all. The 16 free-energy barriers to a first reaction on metals were 26% off, mostly too low, which misses (rev-vdW-DF2 was 26% off, mostly too low, and misses). The 14 free-energy barriers to a layer's decomposition on metals were 51% off, mostly too high, which misses, and is no better than guessing one value for all (rev-vdW-DF2 was 50% off, and misses). The worst was four times too high, in a perfect layer that left its fragments no free site, and 3 more layers gave no value. The 10 chances that a precursor reacts at a collision were 4.2 decades off, too high in 8, which misses, and is no better than guessing one value for all (rev-vdW-DF2 was 4.0 decades off, too high in 8, and misses). About half of those references are our estimates from the dose that saturates a face, whereas the calculation is for its best site. The 12 chances that H₂ or CH₄ reacts at a collision with a metal were 1.6 decades off, too high in 12, which passes (rev-vdW-DF2 was 1.0 decades off, too high in 10, and passes). The 43 full layers' densities were 27% off, which misses. On metals the outcome was right for 42 of 43 molecules that react on heating, and 18 of 27 that leave whole, which misses. Another 5 of its slowest cases hadn't ended. No rate was checked for a precursor of Mo, Ru or Hf, on a native oxide, or for any precursor on a layer.", "definitions": "Energies are electronic ones, in eV, with no zero-point term. A binding energy, a top and a reaction energy count from the surface and the molecule apart, and are negative where they lie lower. A reaction's top is its highest saddle, or what stands in for one, and its products may lie higher still. Its barrier is that top above the whole molecule's bound state, as it's given. No barrier was searched between that state and the gas or a path's start, so the desorption barrier is taken as the binding's size. A reaction's values are those of the site where its path was followed, and its product may lie lower at another. A table of the fastest reaction's rates takes each method's own fastest at each temperature. But on a layer each reaction's way in from the gas was followed too, and gives the top where it's the harder step. A layer's loss counts from the intact layer, with any co-reactant apart. It's that of one of the better-held molecules, so a weaker one may go sooner, and the last ones later. A method that has no value for it is given r²SCAN+rVV10's in the fates. Those and the uptakes are a freshly dosed layer's, before any co-reactant. A star marks what is bound to the surface, and ·H a molecule or ligand that has taken up a hydrogen.", "rates": {"about": "Rates are by transition-state theory, from each named method's energies on r²SCAN+rVV10's structures, with a value for each temperature. The spread is the range of the methods' logarithms. rev-vdW-DF2 and optB88-vdW are close kin, so their agreement shows little. Gases are ideal, with their translation, rigid rotation, symmetry number and spin. Calculated vibrations are r²SCAN+rVV10's harmonic ones, of the whole molecule and of the surface's light atoms that it engages. A small imaginary one counts as real, and any under 50 cm⁻¹ is raised to that. Vibrations from the clean face are r²SCAN+rVV10's harmonic ones for the same sort of state without the inhibitor, so they leave out any entropy that crowding takes. Estimated vibrations come from a rule of ours, which turns a gas's rigid motions into soft vibrations and is fitted to calculated ones, so their prefactors are only typical ones. On 919 calculated states, most of them outside that fit, it misses the free energy's thermal part by 12% on average (about 13-fold in a rate at 280 °C), and by far more with bulky ligands, so it's shifted to match a like calculated state where there is one. Every site is taken to cover 0.2 nm², to match the calculated one, to ignore its neighbours and to trap each molecule that strikes it while it's empty. Desorption follows from that by detailed balance. “At once” marks a constant over kT/h, about 10¹³ s⁻¹, where this theory fails and no spread is given. A reaction's rate is how fast an unreacted site is converted for good, if that were its only reaction. A product can fall back until its by-product leaves, or until a further step uses it up, which is assumed to take a second. Only the time that a site spends unreacted is counted, so a rate can exceed that step's. A layer's group that leaves as a molecule counts as lost only once it's in the gas. The rate includes the wait for a molecule, so it can't exceed the collisions, and methods that all reach that limit may still differ on the barrier. Tunnelling, other conformers and a weakly bound molecule's free gliding are left out, so the spread isn't the whole error. These are single steps on an ideal face, and not rates of growth.", "celsius": [250, 400, 550], "pressures_Pa": {"precursor": 10, "inhibitor": 100, "co-reactant": 100}}, "surfaces": {"H-terminated Si(110)": {"is": "Si(110), with one H on each top Si atom", "slab's_band_edges_from_the_vacuum_eV": {"r²SCAN+rVV10": {"highest_filled": -5.3, "lowest_empty": -3.23}, "HSE06-D3(BJ)": {"highest_filled": -5.52, "lowest_empty": -3.02}}}, "HfO₂": {"is": "amorphous HfO₂ with 6.7 OH per nm²", "note": "This is one patch of 1.2 nm² of one glass, whose sites differ from each other and from other patches'.", "slab's_band_edges_from_the_vacuum_eV": {"r²SCAN+rVV10": {"highest_filled": -5.69, "lowest_empty": -1.4}, "HSE06-D3(BJ)": {"highest_filled": -6.39, "lowest_empty": -1.07}}}}, "precursor_on_the_clean_surfaces": {"H-terminated Si(110)": {"cell": "1.25 nm², 84 atoms before the gas, 2×2 k-points and 540 eV", "whole_molecule": {"held_by": "no bond or hydrogen bond, going by distances", "shortest_distances_Å": {"its Mo to the face's H": 2.87}, "binding_energy_eV": {"r²SCAN+rVV10": -0.35, "rev-vdW-DF2": -0.32, "optB88-vdW": -0.45, "HSE06-D3(BJ)": -0.51, "spread": "0.19 eV (54%)"}, "vibrations": "calculated", "desorption": {"log10_rate_constant_per_second": {"r²SCAN+rVV10": ["at once", "at once", "at once"], "rev-vdW-DF2": ["at once", "at once", "at once"], "optB88-vdW": ["at once", "at once", "at once"], "HSE06-D3(BJ)": [12.5, "at once", "at once"]}}}, "fastest_reaction_by_r²SCAN+rVV10_at_400_C": {"equation": "Si–H* + MoO₂Cl₂ → Si–Cl* + MoHO₂Cl", "sort": "a swap of its Cl for the hydrogen of the face's Si–H", "lengths_at_its_top_Å": {"Si–H, parting": 1.81, "Si–Cl, forming": 2.51, "Mo–H, forming": 1.85}, "barrier_eV": {"r²SCAN+rVV10": 1.34, "rev-vdW-DF2": 1.27, "optB88-vdW": 1.32, "HSE06-D3(BJ)": 1.26, "spread": "0.08 eV (6%)"}, "reaction_energy_with_the_by_product_in_the_gas_eV": {"r²SCAN+rVV10": 0.56, "rev-vdW-DF2": 0.51, "optB88-vdW": 0.5, "HSE06-D3(BJ)": 0.41, "spread": "0.15 eV (27%)"}, "desorption_barrier_of_the_by_product_eV": {"r²SCAN+rVV10": 0.39, "rev-vdW-DF2": 0.34, "optB88-vdW": 0.45, "HSE06-D3(BJ)": 0.54, "spread": "0.20 eV (51%)"}, "vibrations": "calculated", "log10_prefactor_per_second_at_400_C": 11.9}, "log10_rate_of_the_fastest_reaction_per_site_per_second": {"r²SCAN+rVV10": [-8.8, -8.2, -6.7], "rev-vdW-DF2": [-9.6, -7.8, -6.4], "optB88-vdW": [-8.3, -7.3, -6.0], "HSE06-D3(BJ)": [-7.0, -6.4, -5.3], "spread": [2.6, 1.8, 1.4]}, "other_reactions": [{"equation": "Si–H* + MoO₂Cl₂ → Si–(MoO₂Cl₂·H)*", "r²SCAN+rVV10": {"reaction_energy_eV": -0.55}, "notes_on_the_results": {"doubts": ["At 400 °C its product mostly falls back."]}}, {"equation": "Si–H* + MoO₂Cl₂ → Si–MoO₂Cl* + HCl", "doubts": ["Some of these results are doubtful; see the notes after them."], "r²SCAN+rVV10": {"reaction_energy_with_the_by_product_in_the_gas_eV": 0.8}, "notes_on_the_results": {"doubts": ["Its saddle is DFT's version of a proposed path's top, and wasn't joined to the reactants and the product, so a higher one may lie on the way."]}}]}, "HfO₂": {"cell": "1.19 nm², 105 atoms before the gas, 1×1 k-points and 540 eV", "doubts": ["Some of these results are doubtful; see the notes after them."], "whole_molecule": {"held_by": "2 bonds between its Mo and the face's O, 1 bond between its O and the face's Hf, 1 hydrogen bond between its Cl and the face's H and 1 hydrogen bond between its O and the face's H", "shortest_distances_Å": {"its Mo to the face's O": 2.07, "its O to the face's Hf": 2.21, "its Cl to the face's H": 2.14}, "its_most_stretched_bond": "Mo–Cl, by 9%", "bader_charge_of_the_bound_molecule_e": -0.22, "binding_energy_eV": {"r²SCAN+rVV10": -1.92, "rev-vdW-DF2": -1.5, "optB88-vdW": -1.7, "HSE06-D3(BJ)": -1.88, "ωB97M-V": -1.86, "spread": "0.42 eV (22%)"}, "vibrations": "calculated", "desorption": {"log10_prefactor_per_second_at_400_C": 18.1, "log10_rate_constant_per_second": {"r²SCAN+rVV10": [0.8, 4.7, 7.1], "rev-vdW-DF2": [4.8, 7.8, 9.7], "optB88-vdW": [3.0, 6.4, 8.5], "HSE06-D3(BJ)": [1.3, 5.0, 7.4], "ωB97M-V": [1.4, 5.1, 7.5], "spread": [4.0, 3.1, 2.6]}}}, "fastest_reaction_by_r²SCAN+rVV10_at_400_C": {"equation": "O–H* + MoO₂Cl₂ → O–MoO₂Cl* + HCl", "doubts": ["Some of these results are doubtful; see the notes after them."], "sort": "exchange of its Cl with the face's O–H", "lengths_at_its_top_Å": {"O–H, parting": 1.37, "H–Cl, forming": 1.44, "Mo–O, forming": 1.89}, "barrier_eV": {"r²SCAN+rVV10": 0.59, "rev-vdW-DF2": 0.48, "optB88-vdW": 0.54, "HSE06-D3(BJ)": 0.46, "ωB97M-V": 0.71, "spread": "0.25 eV (42%)"}, "reaction_energy_with_the_by_product_in_the_gas_eV": {"r²SCAN+rVV10": -1.02, "rev-vdW-DF2": -0.77, "optB88-vdW": -0.89, "HSE06-D3(BJ)": -1.1, "ωB97M-V": -1.01, "spread": "0.33 eV (32%)"}, "the_same_with_the_product_settled_to_a_lower_form_which_the_rates_do_not_use_eV": {"r²SCAN+rVV10": -1.22, "rev-vdW-DF2": -0.93, "optB88-vdW": -1.05, "HSE06-D3(BJ)": -1.31, "ωB97M-V": -1.21, "spread": "0.38 eV (31%)"}, "desorption_barrier_of_the_by_product_eV": {"r²SCAN+rVV10": 0.36, "rev-vdW-DF2": 0.33, "optB88-vdW": 0.36, "HSE06-D3(BJ)": 0.38, "ωB97M-V": 0.28, "spread": "0.10 eV (28%)"}, "vibrations": "calculated", "log10_prefactor_per_second_at_400_C": 12.4, "notes_on_the_results": {"doubts": ["An approximate top stands in for its transition state, so its rate is rough.", "Its top is a saddle that a separate search of ours found, and wasn't converged again here."]}}, "log10_rate_of_the_fastest_reaction_per_site_per_second": {"r²SCAN+rVV10": [4.2, 4.2, 4.1], "rev-vdW-DF2": [4.2, 4.2, 4.0], "optB88-vdW": [4.2, 4.2, 4.1], "HSE06-D3(BJ)": [4.2, 4.2, 4.1], "ωB97M-V": [4.2, 4.2, 4.1], "spread": [0.0, 0.0, 0.1]}, "other_reactions": [{"equation": "MoO₂Cl₂ → MoO₂Cl* + Cl*", "doubts": ["Some of these results are doubtful; see the notes after them."], "r²SCAN+rVV10": {"reaction_energy_eV": -1.87}, "notes_on_the_results": {"doubts": ["At 400 °C its product mostly falls back.", "One of its bonds parts where no saddle was located, so its saddle is that of another stage.", "Its saddle is very loose, or another motion's."]}}, {"equation": "O–H* + MoO₂Cl₂ → O–MoOCl₂(OH)*", "doubts": ["Some of these results are doubtful; see the notes after them."], "r²SCAN+rVV10": {"reaction_energy_eV": -1.96}, "notes_on_the_results": {"doubts": ["At 400 °C its product mostly falls back.", "Its reaction energy is that of a lower form of the product, to which no way was calculated."]}}], "notes_on_the_results": {"doubts": ["D3's coefficients for Mo switch near these structures, by a step of about 0.09 eV for each such atom, so HSE06-D3(BJ)'s values are less sure."]}}}, "inhibitor_on_the_clean_surfaces": {"H-terminated Si(110)": {"cell": "1.25 nm², 84 atoms before the gas, 2×2 k-points and 510 eV", "whole_molecule": {"held_by": "no bond or hydrogen bond, going by distances", "shortest_distances_Å": {"its H to the face's H": 2.29}, "binding_energy_eV": {"r²SCAN+rVV10": -0.42, "rev-vdW-DF2": -0.44, "optB88-vdW": -0.6, "HSE06-D3(BJ)": -0.53, "ωB97M-V": -0.53, "spread": "0.18 eV (43%)"}, "vibrations": "calculated", "desorption": {"log10_rate_constant_per_second": {"r²SCAN+rVV10": ["at once", "at once", "at once"], "rev-vdW-DF2": ["at once", "at once", "at once"], "optB88-vdW": [12.0, 13.1, "at once"], "HSE06-D3(BJ)": [12.7, "at once", "at once"], "ωB97M-V": [12.8, "at once", "at once"]}}}, "fastest_reaction_by_r²SCAN+rVV10_at_400_C": {"equation": "Si–H* + SiMe₃(NMe₂) → Si–SiMe₃* + HNMe₂", "doubts": ["Some of these results are doubtful; see the notes after them."], "sort": "exchange of its NMe₂ with the face's Si–H", "lengths_at_its_top_Å": {"Si–H, parting": 2.86, "H–N, forming": 1.02, "Si–Si, forming": 2.67}, "barrier_eV": {"r²SCAN+rVV10": 1.63, "rev-vdW-DF2": 1.57, "optB88-vdW": 1.65, "HSE06-D3(BJ)": 1.56, "ωB97M-V": 1.76, "spread": "0.20 eV (12%)"}, "top_eV": {"r²SCAN+rVV10": 1.21, "rev-vdW-DF2": 1.13, "optB88-vdW": 1.05, "HSE06-D3(BJ)": 1.04, "ωB97M-V": 1.24, "spread": "0.20 eV (17%)"}, "reaction_energy_with_the_by_product_in_the_gas_eV": {"r²SCAN+rVV10": 0.37, "rev-vdW-DF2": 0.32, "optB88-vdW": 0.29, "HSE06-D3(BJ)": 0.13, "ωB97M-V": 0.37, "spread": "0.24 eV (65%)"}, "desorption_barrier_of_the_by_product_eV": {"r²SCAN+rVV10": 0.33, "rev-vdW-DF2": 0.32, "optB88-vdW": 0.43, "HSE06-D3(BJ)": 0.35, "ωB97M-V": 0.36, "spread": "0.11 eV (33%)"}, "vibrations": "calculated", "log10_prefactor_per_second_at_400_C": 10.0, "notes_on_the_results": {"doubts": ["A stretch of its way has no located saddle, and a higher one may lie there.", "One of its bonds parts where no saddle was located, so its saddle is that of another stage."]}}, "log10_rate_of_the_fastest_reaction_per_site_per_second": {"r²SCAN+rVV10": [-15.5, -12.4, -10.4], "rev-vdW-DF2": [-14.8, -11.8, -9.9], "optB88-vdW": [-14.0, -11.2, -9.4], "HSE06-D3(BJ)": [-13.9, -11.1, -9.3], "ωB97M-V": [-15.8, -12.6, -10.6], "spread": [1.9, 1.5, 1.3]}, "other_reactions": [{"equation": "Si–H* + SiMe₃(NMe₂) → Si–NMe₂* + SiHMe₃", "r²SCAN+rVV10": {"top_eV": 1.85, "reaction_energy_with_the_by_product_in_the_gas_eV": 0.24}}]}, "HfO₂": {"cell": "1.19 nm², 105 atoms before the gas, 1×1 k-points and 540 eV", "whole_molecule": {"held_by": "1 bond between its N and the face's Hf", "shortest_distances_Å": {"its N to the face's Hf": 2.73}, "its_most_stretched_bond": "Si–N, by 4%", "bader_charge_of_the_bound_molecule_e": 0.02, "binding_energy_eV": {"r²SCAN+rVV10": -1.17, "rev-vdW-DF2": -0.89, "optB88-vdW": -1.18, "HSE06-D3(BJ)": -1.27, "ωB97M-V": -1.31, "spread": "0.42 eV (36%)"}, "vibrations": "calculated", "desorption": {"log10_prefactor_per_second_at_400_C": 19.1, "log10_rate_constant_per_second": {"r²SCAN+rVV10": [9.3, 11.5, 12.9], "rev-vdW-DF2": [12.1, "at once", "at once"], "optB88-vdW": [9.3, 11.5, 12.8], "HSE06-D3(BJ)": [8.4, 10.8, 12.3], "ωB97M-V": [8.0, 10.5, 12.0], "spread": [4.1, null, null]}}}, "fastest_reaction_by_r²SCAN+rVV10_at_400_C": {"equation": "O–H* + SiMe₃(NMe₂) → O–SiMe₃* + HNMe₂", "sort": "exchange of its NMe₂ with the face's O–H", "lengths_at_its_top_Å": {"O–H, parting": 1.67, "H–N, forming": 1.04, "Si–O, forming": 1.85}, "barrier_eV": {"r²SCAN+rVV10": 0.76, "rev-vdW-DF2": 0.59, "optB88-vdW": 0.73, "HSE06-D3(BJ)": 0.84, "ωB97M-V": 0.98, "spread": "0.39 eV (51%)"}, "top_eV": {"r²SCAN+rVV10": -0.41, "rev-vdW-DF2": -0.29, "optB88-vdW": -0.45, "HSE06-D3(BJ)": -0.43, "ωB97M-V": -0.33, "spread": "0.16 eV (39%)"}, "reaction_energy_with_the_by_product_in_the_gas_eV": {"r²SCAN+rVV10": -0.96, "rev-vdW-DF2": -0.85, "optB88-vdW": -0.94, "HSE06-D3(BJ)": -1.02, "ωB97M-V": -0.95, "spread": "0.17 eV (18%)"}, "desorption_barrier_of_the_by_product_eV": {"r²SCAN+rVV10": 0.95, "rev-vdW-DF2": 0.84, "optB88-vdW": 1.01, "HSE06-D3(BJ)": 0.97, "ωB97M-V": 0.93, "spread": "0.17 eV (18%)"}, "vibrations": "calculated", "log10_prefactor_per_second_at_400_C": 11.7}, "log10_rate_of_the_fastest_reaction_per_site_per_second": {"r²SCAN+rVV10": [0.4, -0.3, -0.6], "rev-vdW-DF2": [-0.8, -1.1, -1.4], "optB88-vdW": [0.7, 0.0, -0.4], "HSE06-D3(BJ)": [0.5, -0.1, -0.5], "ωB97M-V": [-0.4, -0.9, -1.1], "spread": [1.5, 1.1, 1.0]}, "other_reactions": [{"equation": "SiMe₃(NMe₂) → SiMe₃* + NMe₂*, with further changes of bonds", "doubts": ["Some of these results are doubtful; see the notes after them."], "r²SCAN+rVV10": {"top_eV": 0.26, "reaction_energy_eV": -1.41}, "notes_on_the_results": {"doubts": ["Bonds other than its own changed too, and the energies include that.", "Its reaction energy is that of a lower form of the product, to which no way was calculated."]}}]}}, "inhibitor_layers": {"H-terminated Si(110)": {"no_layer": "No layer was built, since by r²SCAN+rVV10 the whole molecule leaves within a second even at 100 °C, and no reaction that was found would leave a lasting product within an hour at 1 kPa and up to 400 °C."}, "HfO₂": {"height_Å": 3.5, "bonds_to_the_face": {"Si–O": {"for_each_molecule": 1.0, "mean_Å": 1.66}}, "share_of_the_face_hidden_from_above": 0.76, "widest_opening_from_above_Å": 3.5, "widest_opening_with_one_missing_Å": 5.1, "face's_protons_left_in_the_cell": {"O–H": 5}, "energy_of_adding_the_first_eV": {"r²SCAN+rVV10": -1.02, "rev-vdW-DF2": -0.89, "optB88-vdW": -1.01, "HSE06-D3(BJ)": -1.08, "ωB97M-V": -1.03, "spread": "0.19 eV (19%)"}, "loss_by_heat": {"equation": "C₃H₉OSi* + H* → C₃H₁₀OSi", "top_eV": {"r²SCAN+rVV10": 0.8, "rev-vdW-DF2": 0.73, "optB88-vdW": 0.74, "HSE06-D3(BJ)": 0.8, "ωB97M-V": 0.88, "spread": "0.15 eV (19%)"}, "note": "In r²SCAN+rVV10 its top is crossed far faster than this, and the rate is set by the escape of what leaves.", "reaction_energy_with_the_by_product_adsorbed_eV": {"r²SCAN+rVV10": 0.79, "rev-vdW-DF2": 0.72, "optB88-vdW": 0.72, "HSE06-D3(BJ)": 0.78, "ωB97M-V": 0.82, "spread": "0.10 eV (13%)"}, "reaction_energy_with_the_by_product_in_the_gas_eV": {"r²SCAN+rVV10": 2.28, "rev-vdW-DF2": 2.02, "optB88-vdW": 2.25, "HSE06-D3(BJ)": 2.31, "ωB97M-V": 2.36, "spread": "0.34 eV (15%)"}, "vibrations": "calculated", "log10_rate_per_molecule_per_second": {"r²SCAN+rVV10": [-2.8, 1.8, 4.7], "rev-vdW-DF2": [-0.3, 3.8, 6.3], "optB88-vdW": [2.0, 4.9], "HSE06-D3(BJ)": [-3.1, 1.6, 4.5], "ωB97M-V": [-3.6, 1.2, 4.2]}}, "loss_by_H₂": {"equation": "C₃H₉OSi* + H₂ → C₃H₁₀OSi + H*", "top_eV": {"r²SCAN+rVV10": 1.52, "rev-vdW-DF2": 1.53, "optB88-vdW": 1.58, "HSE06-D3(BJ)": 1.52, "ωB97M-V": 1.61, "spread": "0.09 eV (6%)"}, "reaction_energy_with_the_by_product_in_the_gas_eV": {"r²SCAN+rVV10": 2.01, "rev-vdW-DF2": 1.93, "optB88-vdW": 2.15, "HSE06-D3(BJ)": 1.98, "ωB97M-V": 1.98, "spread": "0.22 eV (11%)"}, "vibrations": "calculated", "log10_rate_per_molecule_per_second": {"r²SCAN+rVV10": [-12.2, -8.9, -6.7], "rev-vdW-DF2": [-12.3, -8.9, -6.8], "optB88-vdW": [-12.9, -9.3, -7.1], "HSE06-D3(BJ)": [-12.2, -8.8, -6.7], "ωB97M-V": [-13.1, -9.6, -7.3], "spread": [0.9, 0.8, 0.6]}}}}, "precursor_on_a_full_layer": {"HfO₂": {"note": "These take the layer as given, though r²SCAN+rVV10 doesn't show it to stay at 400 or 550 °C.", "cell": "1.19 nm², with 141 atoms in the slab and its layer, 1×1 k-points and a cutoff of 540 eV", "not_searched": ["The clean face's reaction O–H* + MoO₂Cl₂ → O–MoOCl₂(OH)* wasn't searched here."], "whole_molecule": {"held_by": "bonding of its Mo to the face's O and hydrogen bonding of its O to the face's H", "shortest_distances_Å": {"its O to the face's H": 1.75, "its Mo to the face's O": 2.07}, "height_of_its_Mo_above_the_undisturbed_layer's_highest_heavy_atom_Å": -3.2, "bader_charge_of_the_bound_molecule_e": -0.25, "binding_energy_eV": {"r²SCAN+rVV10": -1.19, "rev-vdW-DF2": -0.83, "optB88-vdW": -1.09, "HSE06-D3(BJ)": -1.43, "spread": "0.60 eV (50%)"}, "vibrations": "estimated", "desorption": {"log10_prefactor_per_second_at_400_C": 17.8, "log10_rate_constant_per_second": {"r²SCAN+rVV10": [6.8, 9.2, 10.8], "rev-vdW-DF2": [10.3, 12.0, 13.0], "optB88-vdW": [7.7, 10.0, 11.4], "HSE06-D3(BJ)": [4.5, 7.5, 9.4], "spread": [5.8, 4.5, 3.6]}}}, "fastest_reaction_by_r²SCAN+rVV10_at_400_C": {"equation": "O–H* + MoO₂Cl₂ → O–MoO₂Cl* + HCl", "doubts": ["Some of these results are doubtful; see the notes after them."], "sort": "exchange of its Cl with the face's O–H", "lengths_at_its_top_Å": {"O–H, parting": 2.22, "H–Cl, forming": 1.3, "Mo–O, forming": 1.89}, "barrier_eV": {"r²SCAN+rVV10": 0.88, "rev-vdW-DF2": 0.82, "optB88-vdW": 0.8, "HSE06-D3(BJ)": 0.85, "spread": "0.08 eV (9%)"}, "top_eV": {"r²SCAN+rVV10": -0.32, "rev-vdW-DF2": -0.01, "optB88-vdW": -0.29, "HSE06-D3(BJ)": -0.58, "spread": "0.57 eV (178%)"}, "reaction_energy_with_the_by_product_in_the_gas_eV": {"r²SCAN+rVV10": -0.33, "rev-vdW-DF2": -0.16, "optB88-vdW": -0.36, "HSE06-D3(BJ)": -0.64, "spread": "0.48 eV (145%)"}, "vibrations": "calculated and from the clean face and estimated", "log10_prefactor_per_second_at_400_C": 13.2, "notes_on_the_results": {"doubts": ["Its saddle wasn't followed down to the reactants and the products.", "In the learned potential its products didn't keep the equation's bonds while they lay together on the surface, so only their energy apart is given.", "Other bonds changed too, or an inhibitor was pushed up, and the energies include that."]}}, "log10_rate_of_the_fastest_reaction_per_site_per_second": {"r²SCAN+rVV10": [2.2, 1.5, 1.2], "rev-vdW-DF2": [-0.8, -0.8, -0.7], "optB88-vdW": [1.9, 1.3, 1.0], "HSE06-D3(BJ)": [4.0, 3.4, 2.7], "spread": [4.8, 4.2, 3.4]}, "other_reactions": [{"equation": "MoO₂Cl₂ → MoO₂Cl* + Cl*", "doubts": ["Some of these results are doubtful; see the notes after them."], "r²SCAN+rVV10": {"top_eV": 0.03}, "notes_on_the_results": {"doubts": ["At 400 °C its product mostly falls back.", "Other bonds changed too, or an inhibitor was pushed up, and the energies include that."]}}, {"equation": "O–[C₃H₉Si]* + MoO₂Cl₂ → O–MoOCl₂(O[C₃H₉Si])*, where the inhibitor's group is in square brackets", "doubts": ["Some of these results are doubtful; see the notes after them."], "r²SCAN+rVV10": {"top_eV": 0.26}, "notes_on_the_results": {"doubts": ["At 400 °C its product mostly falls back.", "Its saddle wasn't followed down to the reactants and the products."]}}]}}, "precursor_on_a_layer_with_one_molecule_missing": {"HfO₂": {"note": "These take the layer as given, though r²SCAN+rVV10 doesn't show it to stay at 400 or 550 °C.", "cell": "1.19 nm², with 129 atoms in the slab and its layer, 1×1 k-points and a cutoff of 540 eV", "doubts": ["Some of these results are doubtful; see the notes after them."], "not_searched": ["The clean face's reaction O–H* + MoO₂Cl₂ → O–MoOCl₂(OH)* wasn't searched here."], "whole_molecule": {"held_by": "bonding of its Mo to the face's O, bonding of its O to the face's Hf and hydrogen bonding of its Cl to the face's H", "shortest_distances_Å": {"its Mo to the face's O": 2.08, "its O to the face's Hf": 2.37}, "height_of_its_Mo_above_the_undisturbed_layer's_highest_heavy_atom_Å": -3.4, "bader_charge_of_the_bound_molecule_e": -0.22, "binding_energy_eV": {"r²SCAN+rVV10": -1.61, "rev-vdW-DF2": -1.21, "optB88-vdW": -1.47, "HSE06-D3(BJ)": -1.74, "spread": "0.53 eV (33%)"}, "vibrations": "estimated", "desorption": {"log10_prefactor_per_second_at_400_C": 18.7, "log10_rate_constant_per_second": {"r²SCAN+rVV10": [3.4, 6.8, 9.0], "rev-vdW-DF2": [7.2, 9.8, 11.4], "optB88-vdW": [4.7, 7.8, 9.8], "HSE06-D3(BJ)": [2.1, 5.8, 8.1], "spread": [5.1, 4.0, 3.3]}}}, "fastest_reaction_by_r²SCAN+rVV10_at_400_C": {"equation": "O–H* + MoO₂Cl₂ → O–MoO₂Cl* + HCl", "sort": "exchange of its Cl with the face's O–H", "lengths_at_its_top_Å": {"O–H, parting": 1.11, "H–Cl, forming": 1.7, "Mo–O, forming": 1.92}, "barrier_eV": {"r²SCAN+rVV10": 0.75, "rev-vdW-DF2": 0.68, "optB88-vdW": 0.69, "HSE06-D3(BJ)": 0.73, "spread": "0.07 eV (9%)"}, "top_eV": {"r²SCAN+rVV10": -0.85, "rev-vdW-DF2": -0.54, "optB88-vdW": -0.78, "HSE06-D3(BJ)": -1.02, "spread": "0.48 eV (56%)"}, "reaction_energy_with_the_by_product_in_the_gas_eV": {"r²SCAN+rVV10": -0.74, "rev-vdW-DF2": -0.57, "optB88-vdW": -0.72, "HSE06-D3(BJ)": -0.94, "spread": "0.37 eV (50%)"}, "desorption_barrier_of_the_by_product_eV": {"r²SCAN+rVV10": 0.41, "rev-vdW-DF2": 0.37, "optB88-vdW": 0.47, "HSE06-D3(BJ)": 0.44, "spread": "0.10 eV (24%)"}, "vibrations": "calculated and from the clean face and estimated", "log10_prefactor_per_second_at_400_C": 13.2}, "log10_rate_of_the_fastest_reaction_per_site_per_second": {"r²SCAN+rVV10": [4.2, 4.1, 3.6], "rev-vdW-DF2": [3.6, 2.5, 1.8], "optB88-vdW": [4.2, 3.9, 3.2], "HSE06-D3(BJ)": [4.2, 4.2, 4.0], "spread": [0.6, 1.7, 2.2]}, "other_reactions": [{"equation": "MoO₂Cl₂ → MoO₂Cl* + Cl*", "doubts": ["Some of these results are doubtful; see the notes after them."], "notes_on_the_results": {"doubts": ["Its top is a constrained structure, and no saddle.", "At 400 °C its product mostly falls back.", "No top was located before its product, and none is given. A constrained structure beyond that product stands in for one in its rates, which would be about the same without it.", "Other bonds changed too, or an inhibitor was pushed up, and the energies include that."]}}, {"equation": "O–[C₃H₉Si]* + MoO₂Cl₂ → O–MoOCl₂(O[C₃H₉Si])*, where the inhibitor's group is in square brackets", "r²SCAN+rVV10": {"top_eV": 0.53, "reaction_energy_eV": -1.46}}], "notes_on_the_results": {"doubts": ["D3's coefficients for Mo switch near these structures, by a step of about 0.12 eV for each such atom, so HSE06-D3(BJ)'s values are less sure."]}}}, "comparison": {"about": "These are calculated steps on ideal slabs, and no forecast of whether or where a film grows, even where the methods agree. A rule that we built on such steps called 22 of 50 published cases of selective deposition rightly (44%), where always saying “no selectivity” gets 25. What follows comes from the same states as the rates above. The precursor's uptake is how often an empty site gains it for at least a second. Where the bound molecule stays that long, every collision is assumed to count, less any that a calculated saddle before that state turns back. Otherwise it's the collisions times the chance of its likeliest reaction that leaves its central atom there. It has a range where a product can fall back or carry that atom off, or where the whole molecule, if it ignored its neighbours, would fill most sites but leaves within a second, as the further step that uses that state up takes a second or no time. Where r²SCAN+rVV10 has a by-product leave within that second, its calculated exit is the further step, and gives no range. By our own criterion the inhibitor stays where a lone molecule takes the layer's form within 100 s at 100 Pa, and then can't return to the gas within a second. A form that loses an H to a metal, or an acidic one to a bare metallic nitride's N or a metal's adsorbed O (whose hop to the metal is assumed), stays instead unless it's over 0.2 eV uphill in free energy, with that H adsorbed or gone as H₂ at 0.1 Pa, and always where we lack the H's energy. The layer is then taken to be complete, unless heat removes one of its molecules, or takes one over the top of a scission on a metal (other than a β hydrogen's), within a second, which may only thin it, and the precursor then has no rate. Nor has it where a form that wouldn't last crosses such a top, or loses one of two fragments other than H, sooner than it returns to the gas. Otherwise, where no form stays the surface is taken to be clean, though a few molecules may still break there, and where only another form does, whose layer wasn't calculated, the precursor has no rate. A layer is full by our own cut-off on what a further molecule gains, and a missing molecule's site is as it was before the inhibitor came. Further bonds, cross-links and reactions of a molecule's leftover ligands are left out, and only a few sorts of loss were searched. A form that has given off a by-product is assumed not to return, though on a hydroxylated oxide it might, by taking a neighbouring OH's proton.", "the_inhibitor's_fate": {"H-terminated Si(110)": {"r²SCAN+rVV10": ["reacts too slowly to stay", "reacts too slowly to stay", "reacts too slowly to stay"], "rev-vdW-DF2": ["reacts too slowly to stay", "reacts too slowly to stay", "reacts too slowly to stay"], "optB88-vdW": ["reacts too slowly to stay", "reacts too slowly to stay", "reacts too slowly to stay"], "HSE06-D3(BJ)": ["reacts too slowly to stay", "reacts too slowly to stay", "reacts too slowly to stay"], "ωB97M-V": ["reacts too slowly to stay", "reacts too slowly to stay", "reacts too slowly to stay"]}, "HfO₂": {"r²SCAN+rVV10": ["stays", "thins or decomposes", "thins or decomposes"], "rev-vdW-DF2": ["stays", "thins or decomposes", "thins or decomposes"], "optB88-vdW": ["stays", "thins or decomposes", "thins or decomposes"], "HSE06-D3(BJ)": ["stays", "thins or decomposes", "thins or decomposes"], "ωB97M-V": ["stays", "thins or decomposes", "thins or decomposes"]}}, "log10_of_the_precursor's_uptake_on_H-terminated Si(110)_over_that_on_HfO₂": {"without the inhibitor": {"r²SCAN+rVV10": ["-13.0 to -9.9", "-13.9 to -8.7", "-12.4 to -7.8"], "rev-vdW-DF2": ["-13.8 to -10.0", "-14.3 to -8.7", "-12.2 to -7.8"], "optB88-vdW": ["-12.5 to -9.0", "-13.5 to -8.0", "-12.1 to -7.2"], "HSE06-D3(BJ)": ["-11.2 to -8.3", "-12.5 to -7.4", "-10.8 to -6.8"], "spread": [2.6, 1.8, 1.6]}}, "at_400_C": {"the inhibitor": "By r²SCAN+rVV10, on H-terminated Si(110) the inhibitor reacts too slowly to stay, and on HfO₂ it thins or decomposes. On HfO₂ heat removes a better-held molecule of the layer in about 10^-2 s (C₃H₉OSi* + H* → C₃H₁₀OSi, +2.3 eV). What that leaves can differ from the calculated gap.", "without the inhibitor": "By r²SCAN+rVV10, on H-terminated Si(110) the precursor is taken up by reacting (Si–H* + MoO₂Cl₂ → Si–(MoO₂Cl₂·H)*), at about 10^-10 s⁻¹, or at about 10^-5 s⁻¹ if that product, which can fall back, is used up at once. On H-terminated Si(110) every H is taken to stay, but some may leave as H₂ at this temperature, and the uptake at the freed atoms, which is left out, could be far faster and so overturn any lead of the other face's. On HfO₂ the precursor is taken up by reacting (O–H* + MoO₂Cl₂ → O–MoO₂Cl* + HCl), at very roughly 10^4 s⁻¹. On HfO₂ the top is approximate, so the rate is rough. Its calculated uptake is at least tenfold faster on HfO₂ by all 4 methods."}}}